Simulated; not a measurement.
{"formula": "LaGaO3", "space_group": "Pnma", "property": "the elastic constants, and the bulk, shear and Young's moduli", "method": {"name": "small strains, starting from the crystal as relaxed in MS2", "program": "VASP 6.6.1", "run_in": "MS2", "as_run": ["VASP strained the relaxed crystal, in MS2."], "in_general": "The cell is strained slightly along each independent direction, its atoms are relaxed, and the elastic constants are read from the stresses, in the ground state's own method and magnetic order. The moduli are Hill's means for a dense polycrystal at 0 K. They say how a perfect crystal gives at first, and nothing of when it yields or breaks. Our DFT code, VASP or ABINIT gives the forces and stresses, and our own scripts fit the constants to them. Outside our DFT code they also relax the atoms, and they correct VASP's stress for its cutoff."}, "notes": ["VASP strained the relaxed crystal, in MS2."], "values": {"bulk_modulus_in_GPa": 173, "shear_modulus_in_GPa": 84, "Young's_modulus_in_GPa": 218}, "structure": {"cell": {"a": 5.5, "b": 7.785, "c": 5.508}, "sites": [["La", "4c", 0.0249, 0.25, 0.4933], ["Ga", "4a", 0, 0, 0], ["O", "4c", -0.0109, 0.25, 0.926], ["O", "8d", 0.2226, 0.54, 0.7234]], "relaxed_in": "MS2", "starting_structure": "a measured one from the Crystallography Open Database"}, "notes_on_the_results": {"notes": ["Elastic constants in GPa (atoms relaxed under strains of about 1%, x along a and y in the plane of a and b): C₁₁ = 272, C₁₂ = 103, C₁₃ = 113, C₂₂ = 257, C₂₃ = 144, C₃₃ = 323, C₄₄ = 95.9, C₅₅ = 72.5, C₆₆ = 94.4.", "A polycrystal, by Hill's mean: bulk modulus 173 GPa, shear modulus 84.4 GPa, Young's modulus 218 GPa, Poisson's ratio 0.29."]}, "run_times": {"this_calculation": ["The learned potential PET-OMat, finite-difference Hessian to precondition DFT's relaxation, 7 runs (20 atoms): 9 to 14 s each on 4 vCPUs (AMD EPYC), summing to 81 s.", "VASP, MS2 relaxation in a fixed cell for the elastic constants, 7 runs (20 atoms, 72 k-points): from 17 min (2 steps) to 76 min (10 steps) on 16 vCPUs, summing to 6.0 h.", "Together these used 97 vCPU-hours."]}}